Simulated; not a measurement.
{"formula": "BaAlAs2", "space_group": "Immm", "property": "orbital make-up of the electronic states", "method": {"name": "r²SCAN+rVV10, with Löwdin's projections of the states", "program": "our DFT code", "known_error": "In our tests on 61 crystals, our DFT code and VASP agreed within 0.05 eV on a centre and 1 point on a share nine times in ten, but another choice of orbitals often changes a share by 10 to 60% of itself, and typically moves a centre by 0.1 eV, or by 0.3 for an early metal's d and 0.7 for a metal's p."}, "notes": ["Our DFT code projects the states on free atoms' orbitals, made orthogonal by Löwdin's method, and our own script averages over energy, so counts and shares are approximate.", "A shell's centre is the mean energy of the middle 80% of its filled states, over all its element's atoms, and its marks are the means around their 10% and 90% points. Its count includes its share of the bonds, so a formally empty shell has one too.", "Energies are from the Fermi level, and states are counted down to −17 eV. A shell may have gaps between its marks, so its centre is a mean and needn't be a level. Weight in a distant band can pull a mark far out, and the centre too.", "Densities of states are of both spins, and are converged to about 5%, except beside narrow peaks and in dips. Those at the Fermi level are averaged over about 0.1 eV, so beside a steep edge they take in its tail.", "The rest of the states lies in shells that aren't named, such as most elements' outer s, or in no orbital, as between the atoms. Most metals' empty p shells aren't projected on, so their neighbours' counts and shares take in part of that weight.", "The empty d shell of Ba is projected on for the shares, and not for the counts.", "The d shell of Ba is wide enough to take in part of the neighbours' states, so its weight at the Fermi level can be too high.", "These states are calculated without spin–orbit coupling, which would split Ba 5p."], "structure": {"cell": {"a": 4.085, "b": 6.509, "c": 16.016}, "sites": [["Ba", "4i", 0, 0, 0.3519], ["Al", "4i", 0, 0, 0.1055], ["As", "4g", 0, 0.2884, 0], ["As", "4j", 0.5, 0, 0.1917]], "relaxed_in": "r²SCAN+rVV10", "starting_structure": "a calculated one from the Alexandria database"}, "values": {"filled_shells": {"Ba 5p": {"electrons_per_atom": 6.0, "centre_eV": -13.03, "lower_mark_eV": -13.5, "upper_mark_eV": -11.8}, "Al 3p": {"electrons_per_atom": 1.9, "centre_eV": null, "lower_mark_eV": null, "upper_mark_eV": -1.4}, "As 4s": {"electrons_per_atom": 1.6, "centre_eV": -10.21, "lower_mark_eV": -12.0, "upper_mark_eV": -6.2}, "As 4p": {"electrons_per_atom": 4.1, "centre_eV": -2.07, "lower_mark_eV": -5.1, "upper_mark_eV": -0.5}}, "states_at_the_fermi_level_per_eV_per_atom": 0.25, "mean_states_per_eV_per_atom_in_ranges_from_the_fermi_level": {"−1.5 to 0 eV": 0.65, "−0.3 to 0 eV": 0.32, "0 to 0.3 eV": 0.21, "0 to 1.5 eV": 0.15}, "shares_at_the_fermi_level_percent": {"As 4p": 81, "Ba 5d": 7, "Al 3p": 4, "As 4s": 3, "the rest": 4}, "states_at_the_fermi_level_per_eV_per_atom_of_its_element": {"Ba 5d": 0.075, "Al 3p": 0.045, "As 4s": 0.016, "As 4p": 0.41}}, "ground_state": {"method": "r²SCAN+rVV10", "program": "our DFT code", "energy_above_hull_meV_per_atom": 98, "magnetic_order": "none"}, "notes_on_the_results": {"notes": ["Part of Al 3p lies far down, among the s bands, which pull its lower mark down to −11.2 eV, and can pull its centre too, which comes out at −4.79 eV, so neither is given as a value.", "Within 1.5 eV of the Fermi level the density of states, per eV and atom and averaged over about 0.1 eV, is highest (0.97) at −1.00 eV. It stays above half of that from −2.03 to −0.38 eV, which reaches beyond those 1.5 eV. Within 1.5 eV of the Fermi level it is lowest (0.061) at +0.90 eV."]}, "run_times": {"this_property": ["Our DFT code, r²SCAN+rVV10 single point with density of states, 2 runs (8 atoms, 9×9×9 k-mesh, 17×17×17 k-mesh for the density of states): 47 to 48 s each on 16 vCPUs (AMD EPYC).", "Of these, the runs added for the analysis of the shells (methods run: r²SCAN+rVV10) used 13 vCPU-minutes.", "Of these, the runs added for the analysis of the Fermi level (methods run: r²SCAN+rVV10) used 13 vCPU-minutes.", "A calculation may also rest on runs that weren't added for it."]}}